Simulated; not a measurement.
{"material": "amorphous Ta₀.₉Be₀.₁O₂.₀₁N₀.₂₂ on monolayer WSe₂", "family": "amorphous insulators on monolayer channels", "design": {"channel": "WSe2", "host": "Ta", "guest": "Be", "share": 0.1, "nitrogen": 0.1}, "what": "one periodic stack of amorphous Ta₀.₉Be₀.₁O₂.₀₁N₀.₂₂ and monolayer WSe₂, with two interfaces", "formula": "Be4Ta35W12H8N9O82Se24", "method": "A stack is periodic, with one perfect trigonal prismatic sheet of 12 formula units between the two faces of a film of the insulator. The film was melted and quenched alone by the learned potential PET-MAD, with every mass set to 25 u, and four hydrogens on each face, which extra anions balance (two H₂O in an oxide). Restraints kept it within 21 Å, the anions apart, and each hydrogen on an anion near its face. That potential, with D3's dispersion, laid the sheet on the film and set the stack's height. Then r²SCAN+rVV10 relaxed its atoms for up to about eight steps at Γ, and r²SCAN at one other k-point lined up the sheet and the film's middle by the potentials at their atoms. The insulator's edges are medians over 6 cells of the glass alone, which PET-MAD quenched and r²SCAN relaxed. They are from PBE0 with 1/ε∞ of exact exchange, in one snapshot of PET-MAD's zero-point and 300 K vibrations. The sheet is cut from the 2H crystal, as r²SCAN+rVV10 relaxes that. Its edges are the free sheet's in HSE06, each moved as spin–orbit coupling moves r²SCAN's. The code is our DFT code, but for the crystal, the spin–orbit shifts and the glass's ε∞, which are VASP's.", "check_against_measurements": {"summary": "This method failed its check, against 20 barriers for holes by photoemission on MoS₂ and WS₂ of one or more layers. A change of insulator was 1.31 eV off (root mean square), where 0.5 was allowed and predicting no change gives 1.28. The values were 1.0 eV off, and the worst, one each of TiO₂ and ZnO, 2.5 eV. Three changes of channel on silica were 0.95 eV off, against 0.57. Six conduction edges by internal photoemission were from 0.4 eV too low to 1.4 eV too high. These figures are from before hydrogen was tethered to the anions in the melt. The channel's gap, which the barrier for electrons subtracts, is unchecked, as are the density, the permittivity and the bonds.", "properties": {}}, "caveats": ["The barriers rest on the dipoles of the film's faces, which the potential and the assumed amount of hydrogen set, and the standard errors leave that out. The potential feels no long-range field, and nothing keeps a film unpolarised. So a stack's barriers are for the film's middle, between faces whose own can differ by 2 eV. An insulator that is grown on a sheet may meet it quite differently, and its screening of the sheet's gap isn't included.", "A stack has a gap if r²SCAN gives it over 0.3 eV at its one k-point. The others are averaged in, and the mean is unsound if they are the majority.", "By our own rule, a cell is partly crystallised if its cations' strongest Bragg peak is over half a perfect crystal's. Glassy ones have 0.15 to 0.4 of it, and some lie between.", "The hybrid's gaps of these glasses can miss those of real films by about 2 eV either way. Silica's is 9.9 eV against a measured 8.9 (Afanas'ev and Stesmans, 2000).", "The quick quench leaves defects in some films, such as molecules of water, or silicon with under four anions."], "this_stack": {"electron_barrier_ev": -0.482, "hole_barrier_ev": 3.389, "r2scan_gap_at_one_k_point_ev": 1.162}, "mean_of_all_stacks": {"electron_barrier_ev": 0.131, "hole_barrier_ev": 2.779, "percent_with_a_gap": 100.0}, "partly_crystallised": false, "strongest_bragg_peak_of_the_cations": 0.186, "closest_pair_across_without_hydrogen": {"atoms": "Se–O", "angstrom": 2.99}, "hydrogens_on_no_anion": 0, "oxygens_with_two_or_more_hydrogens": 0, "quench_ps": 14.7, "structure_from_learned_potential": {"lattice_angstrom": [[11.424, 0.0, 0.0], [-5.712, 9.894, 0.0], [0.0, 0.0, 27.72]], "sites_fractional": [["W", 0.1659, 0.6875, 0.0519], ["Se", 0.8337, 0.3575, 0.9939], ["Se", 0.8331, 0.3544, 0.1129], ["W", 0.3326, 0.0209, 0.0517], ["Se", 0.9989, 0.6868, 0.9921], ["Se", 0.0013, 0.6895, 0.1127], ["W", 0.1667, 0.187, 0.0514], ["Se", 0.8336, 0.8543, 0.9913], ["Se", 0.8326, 0.8538, 0.1118], ["W", 0.3328, 0.5201, 0.0511], ["Se", 0.9994, 0.188, 0.9923], ["Se", 0.0, 0.187, 0.1117], ["W", 0.4999, 0.854, 0.0514], ["Se", 0.1653, 0.5202, 0.9918], ["Se", 0.1675, 0.5216, 0.1115], ["W", 0.5001, 0.3544, 0.0515], ["Se", 0.1662, 0.0201, 0.9915], ["Se", 0.166, 0.021, 0.1114], ["W", 0.6673, 0.6873, 0.0515], ["Se", 0.3333, 0.3536, 0.9912], ["Se", 0.3329, 0.354, 0.1112], ["W", 0.833, 0.02, 0.0519], ["Se", 0.5002, 0.6873, 0.9913], ["Se", 0.4994, 0.6867, 0.1105], ["W", 0.6669, 0.1886, 0.0524], ["Se", 0.3328, 0.8538, 0.9917], ["Se", 0.3337, 0.8547, 0.1112], ["W", 0.8333, 0.5228, 0.0533], ["Se", 0.5009, 0.1875, 0.9918], ["Se", 0.4991, 0.1875, 0.1117], ["W", 0.9994, 0.854, 0.0518], ["Se", 0.6679, 0.521, 0.9919], ["Se", 0.6646, 0.5208, 0.1124], ["W", 0.9999, 0.355, 0.0525], ["Se", 0.6671, 0.0219, 0.9923], ["Se", 0.666, 0.0203, 0.1117], ["Ta", 0.9945, 0.5661, 0.6685], ["Ta", 0.4024, 0.862, 0.5222], ["Ta", 0.9617, 0.0422, 0.8191], ["O", 0.1842, 0.6673, 0.6872], ["Ta", 0.7958, 0.7797, 0.7518], ["O", 0.2544, 0.7021, 0.5656], ["O", 0.5754, 0.1612, 0.8618], ["O", 0.8588, 0.843, 0.8146], ["O", 0.0823, 0.2805, 0.4002], ["N", 0.1982, 0.8403, 0.3552], ["O", 0.288, 0.2275, 0.5397], ["Ta", 0.3911, 0.1534, 0.5564], ["Ta", 0.6609, 0.4755, 0.6117], ["Ta", 0.2337, 0.1712, 0.7272], ["O", 0.0158, 0.7363, 0.6449], ["O", 0.5823, 0.468, 0.6731], ["O", 0.7097, 0.9891, 0.2922], ["N", 0.7714, 0.7593, 0.5071], ["O", 0.3024, 0.9731, 0.5246], ["O", 0.2386, 0.0065, 0.4346], ["O", 0.3148, 0.0501, 0.6135], ["O", 0.426, 0.7842, 0.7803], ["O", 0.6784, 0.2311, 0.2915], ["Ta", 0.9526, 0.171, 0.7065], ["Ta", 0.035, 0.6844, 0.3703], ["O", 0.177, 0.8063, 0.7794], ["Ta", 0.1237, 0.6027, 0.522], ["O", 0.2706, 0.387, 0.3107], ["O", 0.1405, 0.2899, 0.7256], ["N", 0.8952, 0.0292, 0.7503], ["O", 0.1636, 0.3714, 0.5721], ["O", 0.5633, 0.8227, 0.2169], ["O", 0.3368, 0.5001, 0.8469], ["O", 0.0182, 0.4258, 0.6379], ["O", 0.7641, 0.1938, 0.475], ["O", 0.7815, 0.5363, 0.2425], ["O", 0.2366, 0.1734, 0.3693], ["O", 0.4064, 0.9085, 0.7116], ["Ta", 0.7435, 0.3151, 0.517], ["O", 0.8307, 0.8118, 0.2712], ["Be", 0.1285, 0.9008, 0.7556], ["O", 0.8153, 0.4823, 0.6338], ["Ta", 0.2701, 0.9187, 0.2531], ["Ta", 0.8306, 0.612, 0.4808], ["O", 0.6549, 0.6344, 0.5983], ["O", 0.4758, 0.0881, 0.3661], ["Be", 0.1958, 0.2444, 0.4092], ["Ta", 0.8995, 0.9654, 0.5434], ["Ta", 0.7436, 0.1816, 0.8401], ["O", 0.9727, 0.9321, 0.598], ["Ta", 0.1579, 0.4594, 0.4183], ["O", 0.639, 0.7993, 0.7492], ["N", 0.366, 0.3526, 0.7644], ["O", 0.3163, 0.5493, 0.3858], ["O", 0.0965, 0.2471, 0.8186], ["O", 0.0713, 0.8202, 0.248], ["Ta", 0.2937, 0.0282, 0.368], ["O", 0.2784, 0.2457, 0.2332], ["O", 0.5703, 0.1117, 0.6484], ["O", 0.2687, 0.0629, 0.2979], ["Ta", 0.3945, 0.0523, 0.6741], ["N", 0.0177, 0.1076, 0.2931], ["O", 0.8804, 0.1485, 0.6364], ["O", 0.6661, 0.337, 0.7487], ["Ta", 0.2825, 0.3931, 0.5164], ["O", 0.0856, 0.0907, 0.6767], ["O", 0.4453, 0.9571, 0.2812], ["O", 0.041, 0.9571, 0.5049], ["O", 0.9797, 0.8188, 0.7352], ["O", 0.0027, 0.6031, 0.3062], ["O", 0.6477, 0.0595, 0.7835], ["Ta", 0.5549, 0.4033, 0.7367], ["O", 0.7128, 0.6207, 0.4314], ["O", 0.9573, 0.149, 0.5452], ["Ta", 0.9777, 0.3011, 0.5866], ["O", 0.1534, 0.0493, 0.7784], ["O", 0.9579, 0.426, 0.5412], ["O", 0.5082, 0.9655, 0.4676], ["O", 0.0039, 0.684, 0.5226], ["N", 0.1896, 0.4941, 0.4876], ["O", 0.9227, 0.514, 0.7272], ["O", 0.8236, 0.9852, 0.4672], ["O", 0.8405, 0.3378, 0.8084], ["O", 0.6842, 0.5903, 0.7583], ["Ta", 0.6026, 0.0729, 0.3184], ["O", 0.8215, 0.8209, 0.6793], ["Ta", 0.8523, 0.9575, 0.308], ["O", 0.3178, 0.0207, 0.2022], ["O", 0.4852, 0.7571, 0.5175], ["N", 0.7113, 0.9043, 0.5743], ["Ta", 0.6183, 0.7213, 0.5472], ["O", 0.1989, 0.5399, 0.7714], ["Ta", 0.2546, 0.7204, 0.7501], ["O", 0.8889, 0.7095, 0.3446], ["Ta", 0.2375, 0.4006, 0.7919], ["O", 0.0562, 0.0267, 0.8745], ["O", 0.2016, 0.9653, 0.7007], ["O", 0.7657, 0.2191, 0.5745], ["Be", 0.3371, 0.5285, 0.3328], ["O", 0.7002, 0.0762, 0.3807], ["O", 0.3383, 0.5289, 0.2091], ["N", 0.983, 0.7426, 0.4359], ["O", 0.0573, 0.5415, 0.4001], ["Ta", 0.6832, 0.0237, 0.4434], ["O", 0.8176, 0.2366, 0.9041], ["O", 0.6478, 0.9519, 0.6752], ["Ta", 0.0024, 0.8885, 0.6646], ["O", 0.8689, 0.2631, 0.7247], ["Ta", 0.9109, 0.6883, 0.2773], ["O", 0.734, 0.4841, 0.5405], ["O", 0.2269, 0.7566, 0.4776], ["O", 0.6101, 0.8173, 0.4236], ["O", 0.4051, 0.6587, 0.3021], ["O", 0.8514, 0.91, 0.374], ["O", 0.8292, 0.0679, 0.847], ["Ta", 0.3914, 0.6939, 0.2397], ["O", 0.2764, 0.3258, 0.4543], ["Ta", 0.1279, 0.8713, 0.4786], ["N", 0.4154, 0.2082, 0.7049], ["Ta", 0.6764, 0.0404, 0.6158], ["O", 0.5144, 0.9686, 0.5723], ["O", 0.5544, 0.2167, 0.5154], ["Be", 0.8231, 0.3632, 0.7518], ["O", 0.8164, 0.446, 0.4628], ["Ta", 0.2065, 0.2063, 0.2979], ["Ta", 0.5732, 0.9171, 0.7418], ["O", 0.5194, 0.3029, 0.596], ["O", 0.4549, 0.5232, 0.5315], ["Ta", 0.7621, 0.8084, 0.4307], ["O", 0.2644, 0.748, 0.2302], ["H", 0.2965, 0.1836, 0.215], ["H", 0.7492, 0.4429, 0.2515], ["H", 0.3241, 0.4401, 0.2179], ["H", 0.627, 0.8975, 0.2373], ["H", 0.5608, 0.1845, 0.8937], ["H", 0.3865, 0.5963, 0.8512], ["H", 0.8807, 0.2109, 0.9159], ["H", 0.1301, 0.0096, 0.872]]}, "structure_after_r2scan": {"lattice_angstrom": [[11.424, 0.0, 0.0], [-5.712, 9.894, 0.0], [0.0, 0.0, 27.72]], "sites_fractional": [["W", 0.1077, 0.679, 0.0506], ["Se", 0.7739, 0.3485, 0.9914], ["Se", 0.7739, 0.3464, 0.1118], ["W", 0.2745, 0.0129, 0.0508], ["Se", 0.9403, 0.6798, 0.9911], ["Se", 0.9422, 0.6799, 0.1117], ["W", 0.1093, 0.1786, 0.0514], ["Se", 0.7749, 0.8466, 0.9911], ["Se", 0.774, 0.8458, 0.1119], ["W", 0.2733, 0.5123, 0.0503], ["Se", 0.9419, 0.1779, 0.9928], ["Se", 0.9412, 0.1792, 0.1114], ["W", 0.4417, 0.8481, 0.05], ["Se", 0.106, 0.5118, 0.9903], ["Se", 0.1086, 0.5134, 0.1113], ["W", 0.4418, 0.348, 0.0502], ["Se", 0.1073, 0.0119, 0.9911], ["Se", 0.1093, 0.0125, 0.112], ["W", 0.608, 0.68, 0.0511], ["Se", 0.2735, 0.3454, 0.9901], ["Se", 0.2753, 0.3466, 0.1105], ["W", 0.7726, 0.0115, 0.0516], ["Se", 0.4414, 0.6799, 0.9904], ["Se", 0.4391, 0.6807, 0.1099], ["W", 0.6085, 0.1801, 0.0508], ["Se", 0.2738, 0.8464, 0.9901], ["Se", 0.2746, 0.8459, 0.1103], ["W", 0.7739, 0.5137, 0.0517], ["Se", 0.4414, 0.1799, 0.9904], ["Se", 0.442, 0.1819, 0.1102], ["W", 0.9414, 0.8467, 0.0516], ["Se", 0.6092, 0.5147, 0.9905], ["Se", 0.6063, 0.5133, 0.1116], ["W", 0.9406, 0.3471, 0.0514], ["Se", 0.6095, 0.0146, 0.9901], ["Se", 0.6063, 0.013, 0.1114], ["Ta", 0.0142, 0.5713, 0.6683], ["Ta", 0.4175, 0.8638, 0.5236], ["Ta", 0.977, 0.0502, 0.8217], ["O", 0.2039, 0.675, 0.6869], ["Ta", 0.8114, 0.7858, 0.7524], ["O", 0.2675, 0.7048, 0.5659], ["O", 0.6035, 0.1785, 0.8647], ["O", 0.8731, 0.8501, 0.8147], ["O", 0.0917, 0.2784, 0.3986], ["N", 0.2106, 0.8377, 0.3585], ["O", 0.3047, 0.2304, 0.5376], ["Ta", 0.4059, 0.156, 0.5569], ["Ta", 0.6768, 0.4767, 0.613], ["Ta", 0.25, 0.1764, 0.7276], ["O", 0.031, 0.7402, 0.645], ["O", 0.5979, 0.472, 0.6736], ["O", 0.7191, 0.9861, 0.293], ["N", 0.7886, 0.762, 0.5086], ["O", 0.3159, 0.9736, 0.5254], ["O", 0.2539, 0.0151, 0.4351], ["O", 0.3286, 0.0538, 0.6139], ["O", 0.4438, 0.7951, 0.7816], ["O", 0.6947, 0.2341, 0.2925], ["Ta", 0.9698, 0.1752, 0.7064], ["Ta", 0.0482, 0.6788, 0.3722], ["O", 0.1937, 0.8119, 0.7795], ["Ta", 0.1396, 0.6054, 0.5213], ["O", 0.2774, 0.3807, 0.3093], ["O", 0.1578, 0.2955, 0.7264], ["N", 0.9129, 0.0379, 0.752], ["O", 0.1802, 0.3727, 0.5707], ["O", 0.5806, 0.814, 0.2147], ["O", 0.3524, 0.4987, 0.8473], ["O", 0.0377, 0.4308, 0.6368], ["O", 0.7771, 0.1929, 0.4755], ["O", 0.7968, 0.5284, 0.245], ["O", 0.246, 0.1704, 0.3684], ["O", 0.4256, 0.9167, 0.7123], ["Ta", 0.7586, 0.3153, 0.5174], ["O", 0.8427, 0.8049, 0.2737], ["Be", 0.1457, 0.9072, 0.7559], ["O", 0.8329, 0.4847, 0.6341], ["Ta", 0.2815, 0.9144, 0.2508], ["Ta", 0.845, 0.6114, 0.4819], ["O", 0.6695, 0.6346, 0.599], ["O", 0.4882, 0.0888, 0.3664], ["Be", 0.2053, 0.2423, 0.4073], ["Ta", 0.9156, 0.9678, 0.5443], ["Ta", 0.7701, 0.1979, 0.8427], ["O", 0.9901, 0.9381, 0.5989], ["Ta", 0.1767, 0.4573, 0.4179], ["O", 0.6546, 0.8049, 0.7496], ["N", 0.3838, 0.3587, 0.7643], ["O", 0.3284, 0.5493, 0.382], ["O", 0.1104, 0.2521, 0.8191], ["O", 0.0831, 0.8125, 0.2507], ["Ta", 0.306, 0.0278, 0.3673], ["O", 0.2832, 0.2364, 0.2321], ["O", 0.5863, 0.1172, 0.6476], ["O", 0.2771, 0.0567, 0.2982], ["Ta", 0.4117, 0.0578, 0.6744], ["N", 0.0256, 0.102, 0.2928], ["O", 0.8973, 0.152, 0.6358], ["O", 0.6837, 0.3414, 0.7483], ["Ta", 0.2998, 0.3974, 0.5153], ["O", 0.1012, 0.0966, 0.6773], ["O", 0.458, 0.965, 0.2809], ["O", 0.055, 0.9561, 0.5056], ["O", 0.997, 0.8272, 0.7358], ["O", 0.0194, 0.5999, 0.309], ["O", 0.6698, 0.0681, 0.7862], ["Ta", 0.573, 0.4087, 0.7374], ["O", 0.7268, 0.6216, 0.4337], ["O", 0.9718, 0.1512, 0.5444], ["Ta", 0.9947, 0.3041, 0.5861], ["O", 0.1713, 0.0552, 0.7782], ["O", 0.974, 0.4248, 0.5394], ["O", 0.5223, 0.9648, 0.4685], ["O", 0.0176, 0.6827, 0.5228], ["N", 0.2115, 0.5018, 0.4874], ["O", 0.9415, 0.5213, 0.7268], ["O", 0.8392, 0.9863, 0.4676], ["O", 0.8618, 0.3456, 0.806], ["O", 0.7012, 0.5951, 0.7582], ["Ta", 0.6153, 0.0743, 0.3181], ["O", 0.8378, 0.8255, 0.6797], ["Ta", 0.8608, 0.9524, 0.3083], ["O", 0.3181, 0.0189, 0.201], ["O", 0.5006, 0.7593, 0.5198], ["N", 0.7282, 0.9073, 0.5751], ["Ta", 0.6352, 0.7227, 0.548], ["O", 0.22, 0.5472, 0.7709], ["Ta", 0.2734, 0.7283, 0.7504], ["O", 0.8988, 0.6992, 0.3472], ["Ta", 0.2535, 0.4058, 0.7927], ["O", 0.0731, 0.0289, 0.874], ["O", 0.2182, 0.9704, 0.7007], ["O", 0.7829, 0.2223, 0.575], ["Be", 0.344, 0.525, 0.3285], ["O", 0.711, 0.075, 0.3813], ["O", 0.3388, 0.5154, 0.2046], ["N", 0.9967, 0.7437, 0.4374], ["O", 0.072, 0.539, 0.404], ["Ta", 0.6969, 0.023, 0.4437], ["O", 0.8652, 0.2783, 0.9004], ["O", 0.6665, 0.961, 0.6766], ["Ta", 0.0194, 0.893, 0.6656], ["O", 0.8872, 0.2704, 0.7224], ["Ta", 0.9216, 0.6818, 0.2796], ["O", 0.7481, 0.4818, 0.5415], ["O", 0.2429, 0.7601, 0.4776], ["O", 0.6272, 0.8175, 0.4239], ["O", 0.4123, 0.6504, 0.2958], ["O", 0.8687, 0.9093, 0.3743], ["O", 0.8475, 0.0764, 0.8509], ["Ta", 0.404, 0.6847, 0.2328], ["O", 0.2869, 0.3327, 0.4517], ["Ta", 0.1468, 0.8775, 0.4776], ["N", 0.4321, 0.213, 0.7058], ["Ta", 0.6938, 0.0446, 0.6168], ["O", 0.5303, 0.9704, 0.5733], ["O", 0.5689, 0.2139, 0.517], ["Be", 0.8411, 0.3679, 0.7507], ["O", 0.8266, 0.4448, 0.463], ["Ta", 0.2151, 0.2008, 0.2968], ["Ta", 0.5932, 0.927, 0.7444], ["O", 0.532, 0.3062, 0.5965], ["O", 0.473, 0.5262, 0.5301], ["Ta", 0.7804, 0.8108, 0.4316], ["O", 0.2862, 0.7528, 0.2267], ["H", 0.302, 0.1758, 0.213], ["H", 0.763, 0.4341, 0.2531], ["H", 0.3179, 0.4244, 0.2133], ["H", 0.6418, 0.8891, 0.2354], ["H", 0.5873, 0.2004, 0.8967], ["H", 0.4078, 0.5851, 0.862], ["H", 0.9199, 0.2508, 0.9181], ["H", 0.1271, 0.9865, 0.8779]]}, "definitions": "The barrier for holes is the channel's valence edge less the insulator's, and that for electrons is the insulator's conduction edge less the channel's. By our own rule, the glass's valence edge passes over one filled level for every 20 anions, which in oxides usually puts it 0.2 to 0.7 eV under the highest, and with nitrogen can put it further. Its conduction edge passes over up to as many empty levels that are spread over fewer than ten atoms.", "run_times": ["r²SCAN and HSE06 on the channel in our DFT code, 2 runs (3 to 12 atoms): 24 to 45 s each on 16 vCPUs (AMD EPYC, Intel Xeon).", "melt, quench and vibrations of the glass with PET-MAD, 6 runs (97 atoms): 979 to 2,559 s each on 4 vCPUs (AMD EPYC, Intel Xeon).", "r²SCAN relaxation of the glass in our DFT code, 6 runs (97 atoms): 176 to 738 s each on 16 vCPUs (AMD EPYC, Intel Xeon).", "levels of the glass in our DFT code, once with HSE06 and twice with dielectric-dependent PBE0, 6 runs (97 atoms): 195 to 451 s each on 16 vCPUs (AMD EPYC).", "melt and quench of the film with PET-MAD, 16 runs (138 atoms): 1,253 to 2,501 s each on 4 vCPUs (AMD EPYC, Intel Xeon).", "relaxation of the sheet on the film with PET-MAD and D3, 16 runs (174 atoms): 424 to 708 s each on 4 vCPUs (AMD EPYC, Intel Xeon).", "r²SCAN+rVV10 relaxation of the stack in our DFT code, 16 runs (174 atoms): 92 to 639 s each on 16 vCPUs (AMD EPYC, Intel Xeon)."]}